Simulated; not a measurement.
{"formula": "AgIrBr6", "space_group": "C2/m", "property": "electric field gradients and quadrupole couplings", "method": {"name": "r²SCAN+rVV10", "program": "dft", "known_error": "These runs use's own PAW data, which differ from the ground state's."}, "notes": ["The gradients are for atoms at rest. Vzz is the tensor's principal value of largest size. A coupling is the size of eQVzz/h, for the isotope's tabulated quadrupole moment Q (Stone, IAEA, INDC(NDS)-0833, 2021). A site's number counts its element's sites in the structure's order.", "Spin–orbit coupling is left out, which can move the gradients at and beside Ir. In our tests it moved some heavy elements' by next to nothing, and Bi's in Bi₂Se₃ by over half."], "caution": "The crystal's structure or ground state is in some doubt; see the notes after the results.", "values": {"sites": {"Ag": {"Vzz_1e21_V_per_m2": -2.18, "asymmetry": 0.07}, "Ir": {"Vzz_1e21_V_per_m2": 11.5, "asymmetry": 0.26, "Vzz_axis": "along b", "isotope": "191Ir", "quadrupole_coupling_size_MHz": 227, "highest_NQR_line_MHz": 115}, "Br1": {"Vzz_1e21_V_per_m2": 35.7, "asymmetry": 0.57, "isotope": "79Br", "quadrupole_coupling_size_MHz": 266, "highest_NQR_line_MHz": 140}, "Br2": {"Vzz_1e21_V_per_m2": -45.2, "asymmetry": 0.22, "isotope": "79Br", "quadrupole_coupling_size_MHz": 337, "highest_NQR_line_MHz": 170}}}, "structure": {"cell": {"a": 8.328, "b": 8.619, "c": 6.879, "beta": 106.56}, "sites": [["Ag", "2a", 0, 0, 0], ["Ir", "2c", 0, 0, 0.5], ["Br", "4i", 0.2795, 0, 0.4469], ["Br", "8j", 0.0933, 0.1974, 0.7737]], "relaxed_in": "r²SCAN+rVV10", "starting_structure": "a calculated one from the Alexandria database"}, "ground_state": {"method": "r²SCAN+rVV10", "program": "dft", "energy_above_hull_meV_per_atom": 69, "magnetic_order": "none"}, "notes_on_the_results": {"notes": ["By Löwdin's projections in the DFT code, Ir's d orbitals hold 7.69 electrons, and dxy + dx²−y² − (dxz + dyz)/2 − dz² is +0.06, with z along the axis of Vzz. These counts move charge from anions to cations, so they compare only between sites with like neighbours, and to about 0.03 electron. A positive imbalance makes Vzz more positive, but uneven p orbitals, which aren't counted, often outweigh it.", "The gradient at Ir is less sure than the known error says.", "At Ag, Br1 and Br2, a coarser mesh of k-points may change the gradient by up to a quarter, or by 0.04 × 10²¹ V/m² where it is small.", "The remaining notes are on the crystal's structure and ground state.", "In our runs, under 1% of the halogen-rich crystals that began from a measured structure were metals without moments. So the real crystal may distort, split its valences or take moments, and have a gap, though HSE06 seldom opened one in such a metal's own structure."]}, "run_times": {"this_property": ["r²SCAN+rVV10 single point with electric field gradients (8 atoms, 1,764 k-points): 1.7 min on 4 vCPUs (Intel Xeon).", "r²SCAN+rVV10 single point with electric field gradients on a coarser k-mesh as a check (8 atoms, 847 k-points): 41 s on 4 vCPUs (Intel Xeon).", "r²SCAN+rVV10 single point (8 atoms, 360 k-points): 16 s on 16 vCPUs (Intel Xeon).", "Together these used 14 vCPU-minutes."]}}